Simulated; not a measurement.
{"pair": "Ar–I", "atomic_numbers": [18, 53], "series": ["Short-range repulsion between Ar and another atom", "Short-range repulsion between I and another atom"], "about": "The energy of two neutral atoms as they're pushed together, over that of the separate atoms in the same method. It sets how an ion scatters and slows in plasma etching, sputtering and implantation. Each value is that of the lowest electronic state found with the nuclei at rest. A real collision can be too fast to stay in that state, and can eject electrons, and in a solid the neighbours change the last few eV.", "method": "All-electron calculations in PySCF, spin-unrestricted, with scalar relativity (spin-free X2C), Gaussian nuclei, density fitting and no spin–orbit coupling. The basis is Dyall's uncontracted all-electron triple-zeta one, to which we added even-tempered diffuse functions, and d and f functions in its gaps. It has no counterpoise correction. Of the functionals, r²SCAN is the main one, and only ωB97M-V has a term for dispersion.", "search": "At each distance r²SCAN searched the spins and the numbers of filled σ, π, δ and φ orbitals, in the like double-zeta basis, with real orbitals and the symmetry C2v. It moved one electron at a time, tried the neighbouring distances' configurations and orbitals, and tried opposite spins on the two atoms. The other methods ranked up to twelve of its configurations within 2 eV of its lowest, in that basis. Its own lowest few and each of theirs were then run in the triple-zeta basis, where each method gives its lowest. They all start from r²SCAN's orbitals, so they can miss a state that it puts higher or lacks, as where Hartree–Fock would part the two spins further, or slide into another of the same symmetry. No solution's stability was tested, so one may be a saddle point, and too high. For each free atom, up to eight within 2 eV were run in every method. A d-block atom was also run from every high-spin filling of its s and d orbitals, and of their hybrids. Under about 100 eV, Hartree–Fock then made a like search of its own for the pair, and gives the lower of its two results. MP2 and CCSD(T) weren't run on that search's states.", "correlated_methods": "CCSD(T) is unrestricted MP2 in the triple-zeta basis, plus the difference between CCSD(T) and MP2 in the double-zeta one, without its highest empty orbitals. For the pair it's the lowest over the configurations that are lowest in r²SCAN, ωB97M-V or MP2. A run with an amplitude over 0.6 has broken down, and isn't counted, for the pair or for an atom. CCSD(T) also needs the same Hartree–Fock determinant in both bases. So under 100 eV it isn't given where a jump in the difference between their MP2 correlation energies suggests otherwise, as at about 0.2% of points. MP2 and CCSD(T) correlate the outer 25 of the 71 electrons, and are given only at distances where a gap still lies between those and the rest. In MP2 tests of four heavy pairs that freeze shallow shells, that raised the repulsion by up to 4% at 20 to 110 eV, and by up to 16% at a few eV.", "formulas": "ZBL, Kr–C and Molière aren't calculations of this pair. They're the general screened Coulomb formulas that simulators of sputtering and implantation use, with the last two on Firsov's screening length, as in SDTrimSP's manual (Mutzke et al., report IPP 2019-02).", "numerical_checks": "A sample of 89 pairs was searched again, about twice as widely. Atoms with open d shells are the hardest to search, and there is one such atom in 39 of those pairs, and two in 14. Of the sample's 1845 distances, the second search was over 0.05 eV lower at 5 (at worst by 0.08 eV, for Mg–La at 2.2 Å, or 4% of its energy of 2.11 eV), and the first at 4 (at worst by 0.12 eV, for Br–Zr at 2 Å, or 7.1% of its energy of -1.67 eV). At 24 test geometries of 12 pairs, a much finer grid, exact integrals on the same density, and dropping fewer nearly dependent functions each moved r²SCAN's repulsion by at most 0.004 eV, and at most 0.7%.", "lab_check": "This sort of pair hasn't been checked against measurements, which we have only for pairs of noble gases. Pairs of noble gases missed our check against 26 curves of 14 pairs, which were fitted to the scattering of fast beams between 1954 and 1974, and mostly come from one review (Leonas, Sov. Phys. Usp. 15, 266 (1973)). At the middles of those curves, from 0.4 to 78 eV, r²SCAN's closest approach is off by a mean 5.4% (the mark was 5%, the signed mean is +3.7% and the worst 13%), CCSD(T)'s by 5.4% and the ZBL formula's by 9.7%. In its changes between pairs, of a mean 0.61 Å, r²SCAN is off by 21% (the mark was a third), with the right sign in 219 of the 222 over 0.1 Å.", "free_atoms_in_r²SCAN": {"Ar": {"spin": 0, "highest_filled_level_eV": -10.71}, "I": {"spin": 1, "highest_filled_level_eV": -7.0}}, "energies_eV": [{"distance_Å": 0.25, "r²SCAN": 9867.3, "LDA": 9842.7, "PBE0": 9863.2, "ωB97M-V": 9869.1, "Hartree–Fock": 9884.6, "ZBL": 9908.7, "Kr–C": 9621.9, "Molière": 9651.0}, {"distance_Å": 0.3, "r²SCAN": 6524.4, "LDA": 6504.3, "PBE0": 6520.8, "ωB97M-V": 6525.8, "Hartree–Fock": 6538.8, "ZBL": 6419.6, "Kr–C": 6265.2, "Molière": 6514.6}, {"distance_Å": 0.35, "r²SCAN": 4403.6, "LDA": 4387.1, "PBE0": 4400.9, "ωB97M-V": 4405.0, "Hartree–Fock": 4415.7, "ZBL": 4341.6, "Kr–C": 4248.9, "Molière": 4601.6}, {"distance_Å": 0.4, "r²SCAN": 3096.4, "LDA": 3081.7, "PBE0": 3094.5, "ωB97M-V": 3097.9, "Hartree–Fock": 3108.8, "MP2": 3104.0, "CCSD(T)": 3104.7, "ZBL": 3036.5, "Kr–C": 2972.5, "Molière": 3355.5}, {"distance_Å": 0.45, "r²SCAN": 2256.5, "LDA": 2243.3, "PBE0": 2255.1, "ωB97M-V": 2258.2, "Hartree–Fock": 2269.5, "MP2": 2264.2, "CCSD(T)": 2264.9, "ZBL": 2181.7, "Kr–C": 2132.1, "Molière": 2503.5}, {"distance_Å": 0.5, "r²SCAN": 1696.7, "LDA": 1685.0, "PBE0": 1695.7, "ωB97M-V": 1698.5, "Hartree–Fock": 1709.3, "MP2": 1704.0, "CCSD(T)": 1705.0, "ZBL": 1602.6, "Kr–C": 1561.3, "Molière": 1899.7}, {"distance_Å": 0.6, "r²SCAN": 999.3, "LDA": 989.9, "PBE0": 998.4, "ωB97M-V": 1000.7, "Hartree–Fock": 1009.4, "MP2": 1004.8, "CCSD(T)": 1005.5, "ZBL": 910.7, "Kr–C": 880.3, "Molière": 1133.7}, {"distance_Å": 0.7, "r²SCAN": 601.8, "LDA": 595.1, "PBE0": 601.4, "ωB97M-V": 603.2, "Hartree–Fock": 609.9, "MP2": 605.5, "CCSD(T)": 606.1, "ZBL": 545.3, "Kr–C": 522.8, "Molière": 699.0}, {"distance_Å": 0.8, "r²SCAN": 385.8, "LDA": 380.6, "PBE0": 385.4, "ωB97M-V": 386.9, "Hartree–Fock": 391.7, "MP2": 387.7, "CCSD(T)": 388.3, "ZBL": 339.4, "Kr–C": 322.8, "Molière": 440.7}, {"distance_Å": 0.9, "r²SCAN": 259.4, "LDA": 255.2, "PBE0": 259.0, "ωB97M-V": 260.3, "Hartree–Fock": 264.7, "MP2": 260.4, "CCSD(T)": 261.1, "ZBL": 217.7, "Kr–C": 205.3, "Molière": 282.5}, {"distance_Å": 1.0, "r²SCAN": 178.9, "LDA": 175.2, "PBE0": 178.6, "ωB97M-V": 179.7, "Hartree–Fock": 183.7, "MP2": 179.6, "CCSD(T)": 180.3, "ZBL": 143.1, "Kr–C": 133.5, "Molière": 183.4}, {"distance_Å": 1.1, "r²SCAN": 124.7, "LDA": 121.5, "PBE0": 124.4, "ωB97M-V": 125.5, "Hartree–Fock": 129.1, "MP2": 125.3, "CCSD(T)": 125.9, "ZBL": 96.08, "Kr–C": 88.26, "Molière": 120.2}, {"distance_Å": 1.2, "r²SCAN": 86.91, "LDA": 83.99, "PBE0": 86.55, "ωB97M-V": 87.45, "Hartree–Fock": 90.2, "MP2": 86.89, "CCSD(T)": 87.51, "ZBL": 65.71, "Kr–C": 59.14, "Molière": 79.49}, {"distance_Å": 1.3, "r²SCAN": 59.87, "LDA": 57.33, "PBE0": 59.53, "ωB97M-V": 60.31, "Hartree–Fock": 62.64, "MP2": 59.79, "CCSD(T)": 60.33, "ZBL": 45.7, "Kr–C": 40.04, "Molière": 52.93}, {"distance_Å": 1.4, "r²SCAN": 41.43, "LDA": 39.27, "PBE0": 41.15, "ωB97M-V": 41.81, "Hartree–Fock": 43.77, "MP2": 41.35, "CCSD(T)": 41.81, "ZBL": 32.28, "Kr–C": 27.34, "Molière": 35.45}, {"distance_Å": 1.5, "r²SCAN": 29.04, "LDA": 27.2, "PBE0": 28.81, "ωB97M-V": 29.37, "Hartree–Fock": 31.04, "MP2": 28.97, "CCSD(T)": 29.36, "ZBL": 23.12, "Kr–C": 18.79, "Molière": 23.87}, {"distance_Å": 1.6, "r²SCAN": 20.7, "LDA": 19.11, "PBE0": 20.5, "ωB97M-V": 20.99, "Hartree–Fock": 22.48, "MP2": 20.66, "CCSD(T)": 21.0, "ZBL": 16.78, "Kr–C": 12.98, "Molière": 16.14}, {"distance_Å": 1.8, "r²SCAN": 10.74, "LDA": 9.567, "PBE0": 10.62, "ωB97M-V": 10.97, "Hartree–Fock": 12.28, "MP2": 10.84, "CCSD(T)": 11.09, "ZBL": 9.146, "Kr–C": 6.283, "Molière": 7.464}, {"distance_Å": 2.0, "r²SCAN": 5.535, "LDA": 4.641, "PBE0": 5.468, "ωB97M-V": 5.715, "Hartree–Fock": 6.745, "MP2": 5.634, "CCSD(T)": 5.821, "ZBL": 5.185, "Kr–C": 3.083, "Molière": 3.495}, {"distance_Å": 2.2, "r²SCAN": 2.794, "LDA": 2.105, "PBE0": 2.762, "ωB97M-V": 2.921, "Hartree–Fock": 3.715, "MP2": 2.876, "CCSD(T)": 3.01, "ZBL": 3.034, "Kr–C": 1.529, "Molière": 1.653}, {"distance_Å": 2.4, "r²SCAN": 1.366, "LDA": 0.84, "PBE0": 1.361, "ωB97M-V": 1.45, "Hartree–Fock": 2.05, "MP2": 1.435, "CCSD(T)": 1.525, "ZBL": 1.82, "Kr–C": 0.765, "Molière": 0.789}, {"distance_Å": 2.6, "r²SCAN": 0.637, "LDA": 0.244, "PBE0": 0.651, "ωB97M-V": 0.689, "Hartree–Fock": 1.131, "MP2": 0.691, "CCSD(T)": 0.751, "ZBL": 1.113, "Kr–C": 0.385, "Molière": 0.379}, {"distance_Å": 2.8, "r²SCAN": 0.275, "LDA": -0.01, "PBE0": 0.3, "ωB97M-V": 0.302, "Hartree–Fock": 0.621, "MP2": 0.311, "CCSD(T)": 0.351, "ZBL": 0.691, "Kr–C": 0.195, "Molière": 0.183}, {"distance_Å": 3.0, "r²SCAN": 0.101, "LDA": -0.1, "PBE0": 0.13, "ωB97M-V": 0.112, "Hartree–Fock": 0.338, "MP2": 0.122, "CCSD(T)": 0.149, "ZBL": 0.434, "Kr–C": 0.099, "Molière": 0.089}, {"distance_Å": 3.25, "r²SCAN": 0.011, "LDA": -0.113, "PBE0": 0.038, "ωB97M-V": 0.011, "Hartree–Fock": 0.155, "MP2": 0.017, "CCSD(T)": 0.034, "ZBL": 0.245, "Kr–C": 0.043, "Molière": 0.036}, {"distance_Å": 3.5, "r²SCAN": -0.016, "LDA": -0.092, "PBE0": 0.005, "ωB97M-V": -0.02, "Hartree–Fock": 0.07, "MP2": -0.019, "CCSD(T)": -0.009, "ZBL": 0.14, "Kr–C": 0.019, "Molière": 0.015}], "closest_approach": {"about": "The turning point of a head-on collision with that energy in the centre-of-mass frame, by interpolating each method's energies.", "values": [{"energy_eV": 1, "distance_Å": {"r²SCAN": 2.483, "LDA": 2.365, "PBE0": 2.485, "ωB97M-V": 2.502, "Hartree–Fock": 2.641, "MP2": 2.5, "CCSD(T)": 2.52, "ZBL": 2.644, "Kr–C": 2.322, "Molière": 2.336}, "formulas'_errors_in_%_of_r²SCAN's_distance": {"ZBL": 6.5, "Kr–C": -6.5, "Molière": -6.0}, "of_the_methods_but_Hartree–Fock": {"spread_in_%_of_r²SCAN's_distance": 6.3, "against_ZBL": "all stop the atoms closer together"}}, {"energy_eV": 3, "distance_Å": {"r²SCAN": 2.18, "LDA": 2.113, "PBE0": 2.176, "ωB97M-V": 2.192, "Hartree–Fock": 2.272, "MP2": 2.188, "CCSD(T)": 2.201, "ZBL": 2.204, "Kr–C": 2.008, "Molière": 2.041}, "formulas'_errors_in_%_of_r²SCAN's_distance": {"ZBL": 1.1, "Kr–C": -7.9, "Molière": -6.4}, "of_the_methods_but_Hartree–Fock": {"spread_in_%_of_r²SCAN's_distance": 4.0, "against_ZBL": "all stop the atoms closer together"}}, {"energy_eV": 10, "distance_Å": {"r²SCAN": 1.822, "LDA": 1.787, "PBE0": 1.818, "ωB97M-V": 1.829, "Hartree–Fock": 1.868, "MP2": 1.825, "CCSD(T)": 1.832, "ZBL": 1.77, "Kr–C": 1.671, "Molière": 1.724}, "formulas'_errors_in_%_of_r²SCAN's_distance": {"ZBL": -2.9, "Kr–C": -8.3, "Molière": -5.4}, "of_the_methods_but_Hartree–Fock": {"spread_in_%_of_r²SCAN's_distance": 2.5, "against_ZBL": "all stop the atoms farther apart"}}, {"energy_eV": 30, "distance_Å": {"r²SCAN": 1.491, "LDA": 1.473, "PBE0": 1.488, "ωB97M-V": 1.494, "Hartree–Fock": 1.51, "MP2": 1.49, "CCSD(T)": 1.494, "ZBL": 1.422, "Kr–C": 1.375, "Molière": 1.442}, "formulas'_errors_in_%_of_r²SCAN's_distance": {"ZBL": -4.6, "Kr–C": -7.7, "Molière": -3.3}, "of_the_methods_but_Hartree–Fock": {"spread_in_%_of_r²SCAN's_distance": 1.4, "against_ZBL": "all stop the atoms farther apart"}}, {"energy_eV": 100, "distance_Å": {"r²SCAN": 1.161, "LDA": 1.153, "PBE0": 1.16, "ωB97M-V": 1.163, "Hartree–Fock": 1.171, "MP2": 1.162, "CCSD(T)": 1.164, "ZBL": 1.09, "Kr–C": 1.069, "Molière": 1.144}, "formulas'_errors_in_%_of_r²SCAN's_distance": {"ZBL": -6.2, "Kr–C": -7.9, "Molière": -1.5}, "of_the_methods_but_Hartree–Fock": {"spread_in_%_of_r²SCAN's_distance": 0.9, "against_ZBL": "all stop the atoms farther apart"}}, {"energy_eV": 300, "distance_Å": {"r²SCAN": 0.862, "LDA": 0.859, "PBE0": 0.862, "ωB97M-V": 0.863, "Hartree–Fock": 0.867, "MP2": 0.863, "CCSD(T)": 0.864, "ZBL": 0.827, "Kr–C": 0.816, "Molière": 0.886}, "formulas'_errors_in_%_of_r²SCAN's_distance": {"ZBL": -4.1, "Kr–C": -5.4, "Molière": 2.8}, "of_the_methods_but_Hartree–Fock": {"spread_in_%_of_r²SCAN's_distance": 0.6, "against_ZBL": "all stop the atoms farther apart"}}, {"energy_eV": 1000, "distance_Å": {"r²SCAN": 0.6, "LDA": 0.598, "PBE0": 0.6, "ωB97M-V": 0.6, "Hartree–Fock": 0.602, "MP2": 0.601, "CCSD(T)": 0.601, "ZBL": 0.583, "Kr–C": 0.577, "Molière": 0.625}, "formulas'_errors_in_%_of_r²SCAN's_distance": {"ZBL": -2.9, "Kr–C": -3.8, "Molière": 4.3}, "of_the_methods_but_Hartree–Fock": {"spread_in_%_of_r²SCAN's_distance": 0.5, "against_ZBL": "all stop the atoms farther apart"}}, {"energy_eV": 3000, "distance_Å": {"r²SCAN": 0.4048, "LDA": 0.404, "PBE0": 0.4047, "ωB97M-V": 0.4049, "Hartree–Fock": 0.4054, "MP2": 0.4051, "CCSD(T)": 0.4052, "ZBL": 0.4018, "Kr–C": 0.3987, "Molière": 0.4187}, "formulas'_errors_in_%_of_r²SCAN's_distance": {"ZBL": -0.7, "Kr–C": -1.5, "Molière": 3.4}, "of_the_methods_but_Hartree–Fock": {"spread_in_%_of_r²SCAN's_distance": 0.3, "against_ZBL": "all stop the atoms farther apart"}}]}, "momentum_transfer_cross_section": {"about": "The classical scattering integral of 1 − cos θ over the impact area, at that energy in the centre-of-mass frame, by our own quadrature. A calculated curve counts only where it's positive, so the pair's attraction is left out. The nuclear stopping is the energy that the moving atom loses to one at rest, integrated over the impact area, and so is that area times half its loss in a head-on collision. It's for the elements' mean masses, and leaves out electronic stopping.", "values": [{"energy_eV": 100, "area_Å²": {"r²SCAN": 4.96, "LDA": 4.88, "PBE0": 4.95, "ωB97M-V": 4.97, "Hartree–Fock": 5.04, "MP2": 4.96, "CCSD(T)": 4.97, "ZBL": 4.39, "Kr–C": 4.2, "Molière": 4.75}, "formulas'_errors_in_%_of_r²SCAN's_area": {"ZBL": -11.6, "Kr–C": -15.2, "Molière": -4.3}, "nuclear_stopping": {"Ar on I": {"energy_in_the_laboratory_eV": 131, "eV_Å²": {"r²SCAN": 238.0, "ZBL": 210.0}}, "I on Ar": {"energy_in_the_laboratory_eV": 418, "eV_Å²": {"r²SCAN": 755.0, "ZBL": 667.0}}}}, {"energy_eV": 300, "area_Å²": {"r²SCAN": 2.91, "LDA": 2.88, "PBE0": 2.9, "ωB97M-V": 2.91, "Hartree–Fock": 2.94, "MP2": 2.91, "CCSD(T)": 2.92, "ZBL": 2.6, "Kr–C": 2.53, "Molière": 2.95}, "formulas'_errors_in_%_of_r²SCAN's_area": {"ZBL": -10.6, "Kr–C": -13.0, "Molière": 1.6}, "nuclear_stopping": {"Ar on I": {"energy_in_the_laboratory_eV": 394, "eV_Å²": {"r²SCAN": 418.0, "ZBL": 373.0}}, "I on Ar": {"energy_in_the_laboratory_eV": 1253, "eV_Å²": {"r²SCAN": 1330.0, "ZBL": 1190.0}}}}, {"energy_eV": 1000, "area_Å²": {"r²SCAN": 1.43, "LDA": 1.42, "PBE0": 1.43, "ωB97M-V": 1.44, "Hartree–Fock": 1.44, "MP2": 1.44, "CCSD(T)": 1.44, "ZBL": 1.35, "Kr–C": 1.32, "Molière": 1.56}, "formulas'_errors_in_%_of_r²SCAN's_area": {"ZBL": -6.2, "Kr–C": -8.2, "Molière": 8.9}, "nuclear_stopping": {"Ar on I": {"energy_in_the_laboratory_eV": 1315, "eV_Å²": {"r²SCAN": 687.0, "ZBL": 644.0}}, "I on Ar": {"energy_in_the_laboratory_eV": 4177, "eV_Å²": {"r²SCAN": 2180.0, "ZBL": 2050.0}}}}, {"energy_eV": 3000, "area_Å²": {"r²SCAN": 0.693, "LDA": 0.69, "PBE0": 0.693, "ωB97M-V": 0.694, "Hartree–Fock": 0.697, "MP2": 0.695, "CCSD(T)": 0.696, "ZBL": 0.67, "Kr–C": 0.659, "Molière": 0.755}, "formulas'_errors_in_%_of_r²SCAN's_area": {"ZBL": -3.4, "Kr–C": -5.0, "Molière": 8.8}, "nuclear_stopping": {"Ar on I": {"energy_in_the_laboratory_eV": 3944, "eV_Å²": {"r²SCAN": 996.0, "ZBL": 962.0}}, "I on Ar": {"energy_in_the_laboratory_eV": 12530, "eV_Å²": {"r²SCAN": 3160.0, "ZBL": 3060.0}}}}]}, "electronic_states": {"about": "In r²SCAN. The screening is the energy as a share of the bare nuclei's repulsion. The spin is the excess of electrons with one spin over those with the other, or 2S. Where S² is well over S(S + 1), the determinant mixes several spin states, and its spin needn't be the true ground state's. Other methods' spins are given where their lowest configuration's differs. A dipole is positive if the second atom's end is. The next configuration's energy is over the lowest's, and is given only where one that was run lies within 1 eV. It has to differ in its numbers of σ, π, δ or φ electrons, or of doubly filled orbitals.", "values": [{"distance_Å": 0.25, "screening": 0.18, "electrons": "28 σ, 29 π, 12 δ, 2 φ", "spin": 1, "S²": 1.52, "highest_filled_level_eV": -2.87, "dipole_D": 2.14, "spin_in_other_methods": {"PBE0": 3, "ωB97M-V": 3, "Hartree–Fock": 3}, "starts_tried": 23}, {"distance_Å": 0.3, "screening": 0.142, "electrons": "29 σ, 30 π, 12 δ", "spin": 3, "S²": 3.75, "highest_filled_level_eV": -3.97, "dipole_D": 1.06, "starts_tried": 20}, {"distance_Å": 0.35, "screening": 0.112, "electrons": "29 σ, 30 π, 12 δ", "spin": 3, "S²": 3.75, "highest_filled_level_eV": -3.53, "dipole_D": 1.89, "next_configuration_eV": 0.5, "starts_tried": 17}, {"distance_Å": 0.4, "screening": 0.0902, "electrons": "28 σ, 31 π, 12 δ", "spin": 1, "S²": 0.76, "highest_filled_level_eV": -3.06, "dipole_D": -4.02, "spin_in_other_methods": {"Hartree–Fock": 3}, "next_configuration_eV": 0.36, "starts_tried": 15}, {"distance_Å": 0.45, "screening": 0.0739, "electrons": "28 σ, 31 π, 12 δ", "spin": 1, "S²": 0.76, "highest_filled_level_eV": -3.02, "dipole_D": -4.23, "spin_in_other_methods": {"Hartree–Fock": 3}, "next_configuration_eV": 0.53, "starts_tried": 15}, {"distance_Å": 0.5, "screening": 0.0618, "electrons": "29 σ, 30 π, 12 δ", "spin": 3, "S²": 3.76, "highest_filled_level_eV": -3.5, "dipole_D": -4.32, "starts_tried": 13}, {"distance_Å": 0.6, "screening": 0.0436, "electrons": "30 σ, 30 π, 11 δ", "spin": 3, "S²": 3.76, "highest_filled_level_eV": -3.75, "dipole_D": -1.98, "spin_in_other_methods": {"LDA": 1}, "next_configuration_eV": 0.34, "starts_tried": 21}, {"distance_Å": 0.7, "screening": 0.0307, "electrons": "30 σ, 30 π, 11 δ", "spin": 3, "S²": 3.76, "highest_filled_level_eV": -3.46, "dipole_D": 0.05, "starts_tried": 21}, {"distance_Å": 0.8, "screening": 0.0225, "electrons": "30 σ, 31 π, 10 δ", "spin": 3, "S²": 3.76, "highest_filled_level_eV": -3.44, "dipole_D": -0.49, "next_configuration_eV": 0.25, "starts_tried": 18}, {"distance_Å": 0.9, "screening": 0.017, "electrons": "30 σ, 32 π, 9 δ", "spin": 1, "S²": 0.75, "highest_filled_level_eV": -4.57, "dipole_D": -1.85, "next_configuration_eV": 0.51, "starts_tried": 15}, {"distance_Å": 1.0, "screening": 0.013, "electrons": "30 σ, 32 π, 9 δ", "spin": 1, "S²": 0.75, "highest_filled_level_eV": -3.2, "dipole_D": -2.32, "starts_tried": 14}, {"distance_Å": 1.1, "screening": 0.00999, "electrons": "30 σ, 32 π, 9 δ", "spin": 1, "S²": 0.75, "highest_filled_level_eV": -2.17, "dipole_D": -2.52, "starts_tried": 8}, {"distance_Å": 1.2, "screening": 0.00759, "electrons": "30 σ, 32 π, 9 δ", "spin": 1, "S²": 0.75, "highest_filled_level_eV": -1.48, "dipole_D": -2.49, "next_configuration_eV": 0.05, "starts_tried": 8}, {"distance_Å": 1.3, "screening": 0.00567, "electrons": "31 σ, 32 π, 8 δ", "spin": 1, "S²": 0.75, "highest_filled_level_eV": -2.55, "dipole_D": -0.35, "next_configuration_eV": 0.77, "starts_tried": 8}, {"distance_Å": 1.4, "screening": 0.00422, "electrons": "31 σ, 32 π, 8 δ", "spin": 1, "S²": 0.75, "highest_filled_level_eV": -2.52, "dipole_D": -0.44, "starts_tried": 8}, {"distance_Å": 1.5, "screening": 0.00317, "electrons": "31 σ, 32 π, 8 δ", "spin": 1, "S²": 0.75, "highest_filled_level_eV": -2.51, "dipole_D": -0.5, "starts_tried": 8}, {"distance_Å": 1.6, "screening": 0.00241, "electrons": "31 σ, 32 π, 8 δ", "spin": 1, "S²": 0.75, "highest_filled_level_eV": -2.5, "dipole_D": -0.99, "starts_tried": 8}, {"distance_Å": 1.8, "screening": 0.00141, "electrons": "31 σ, 32 π, 8 δ", "spin": 1, "S²": 0.75, "highest_filled_level_eV": -2.81, "dipole_D": -2.96, "starts_tried": 6}, {"distance_Å": 2.0, "screening": 0.000806, "electrons": "31 σ, 32 π, 8 δ", "spin": 1, "S²": 0.75, "highest_filled_level_eV": -3.94, "dipole_D": -2.94, "starts_tried": 6}, {"distance_Å": 2.2, "screening": 0.000448, "electrons": "31 σ, 32 π, 8 δ", "spin": 1, "S²": 0.75, "highest_filled_level_eV": -5.15, "dipole_D": -2.46, "starts_tried": 6}, {"distance_Å": 2.4, "screening": 0.000239, "electrons": "31 σ, 32 π, 8 δ", "spin": 1, "S²": 0.75, "highest_filled_level_eV": -6.15, "dipole_D": -1.97, "starts_tried": 6}, {"distance_Å": 2.6, "screening": 0.000121, "electrons": "31 σ, 32 π, 8 δ", "spin": 1, "S²": 0.75, "highest_filled_level_eV": -6.63, "dipole_D": -1.53, "starts_tried": 6}, {"distance_Å": 2.8, "screening": 5.6e-05, "electrons": "31 σ, 32 π, 8 δ", "spin": 1, "S²": 0.75, "highest_filled_level_eV": -6.73, "dipole_D": -1.13, "next_configuration_eV": 0.62, "starts_tried": 6}, {"distance_Å": 3.0, "screening": 2.2e-05, "electrons": "31 σ, 32 π, 8 δ", "spin": 1, "S²": 0.75, "highest_filled_level_eV": -6.81, "dipole_D": -0.82, "next_configuration_eV": 0.37, "starts_tried": 6}, {"distance_Å": 3.25, "screening": 2.65e-06, "electrons": "31 σ, 32 π, 8 δ", "spin": 1, "S²": 0.76, "highest_filled_level_eV": -6.88, "dipole_D": -0.52, "next_configuration_eV": 0.19, "starts_tried": 6}, {"distance_Å": 3.5, "screening": -4.14e-06, "electrons": "31 σ, 32 π, 8 δ", "spin": 1, "S²": 0.75, "highest_filled_level_eV": -6.93, "dipole_D": -0.32, "next_configuration_eV": 0.09, "starts_tried": 6}]}, "convergence_with_the_basis": [{"distance_Å": 0.4, "r²SCAN_eV": {"double_zeta": 3132.2, "triple_zeta": 3096.4, "quadruple_zeta": 3090.0}, "triple_over_quadruple_in_%": 0.2}, {"distance_Å": 0.9, "r²SCAN_eV": {"double_zeta": 264.1, "triple_zeta": 259.4, "quadruple_zeta": 258.8}, "triple_over_quadruple_in_%": 0.2}, {"distance_Å": 1.5, "r²SCAN_eV": {"double_zeta": 29.56, "triple_zeta": 29.04, "quadruple_zeta": 28.92}, "triple_over_quadruple_in_%": 0.4}, {"distance_Å": 2.2, "r²SCAN_eV": {"double_zeta": 2.864, "triple_zeta": 2.794, "quadruple_zeta": 2.778}, "triple_over_quadruple_in_%": 0.6}], "against_VASP": {"about": "How close VASP's PAW files can come. These are other runs than those above: r²SCAN without spin and with Fermi smearing of 0.3 eV, for the pair and its atoms, so that both codes treat spin and occupations alike. The values are free energies. VASP had its PBE-made files, a cubic box of 11 Å and the stated cutoff. Its error is against PySCF with all electrons, and includes those of its frozen cores, its overlapping spheres, its cutoff and its box, and that of PySCF's basis. The box's reached 3.5% in tests with Cs, at 3 eV. VASP's error is given as a percentage only where the all-electron repulsion is over 3 eV. A null is a run that didn't converge or finish, as VASP's may not where its spheres overlap far.", "values": [{"distance_Å": 0.9, "all_electrons_eV": 259.6, "VASP_eV": {"Ar and I at 400 eV": 261.8, "Ar_GW and I_sv_GW at 900 eV": 246.4}, "error_in_%": {"Ar and I at 400 eV": 0.8, "Ar_GW and I_sv_GW at 900 eV": -5.1}}, {"distance_Å": 1.0, "all_electrons_eV": 179.2, "VASP_eV": {"Ar and I at 400 eV": 192.0, "Ar_GW and I_sv_GW at 900 eV": 173.5}, "error_in_%": {"Ar and I at 400 eV": 7.2, "Ar_GW and I_sv_GW at 900 eV": -3.2}}, {"distance_Å": 1.1, "all_electrons_eV": 125.0, "VASP_eV": {"Ar and I at 400 eV": 134.7, "Ar_GW and I_sv_GW at 900 eV": 125.6}, "error_in_%": {"Ar and I at 400 eV": 7.8, "Ar_GW and I_sv_GW at 900 eV": 0.5}}, {"distance_Å": 1.2, "all_electrons_eV": 86.85, "VASP_eV": {"Ar and I at 400 eV": 91.47, "Ar_GW and I_sv_GW at 900 eV": 89.01}, "error_in_%": {"Ar and I at 400 eV": 5.3, "Ar_GW and I_sv_GW at 900 eV": 2.5}}, {"distance_Å": 1.3, "all_electrons_eV": 60.05, "VASP_eV": {"Ar and I at 400 eV": 61.56, "Ar_GW and I_sv_GW at 900 eV": 61.83}, "error_in_%": {"Ar and I at 400 eV": 2.5, "Ar_GW and I_sv_GW at 900 eV": 3.0}}, {"distance_Å": 1.4, "all_electrons_eV": 41.66, "VASP_eV": {"Ar and I at 400 eV": 41.9, "Ar_GW and I_sv_GW at 900 eV": 42.61}, "error_in_%": {"Ar and I at 400 eV": 0.6, "Ar_GW and I_sv_GW at 900 eV": 2.3}}, {"distance_Å": 1.5, "all_electrons_eV": 29.28, "VASP_eV": {"Ar and I at 400 eV": 29.18, "Ar_GW and I_sv_GW at 900 eV": 29.59}, "error_in_%": {"Ar and I at 400 eV": -0.3, "Ar_GW and I_sv_GW at 900 eV": 1.1}}, {"distance_Å": 1.6, "all_electrons_eV": 20.93, "VASP_eV": {"Ar and I at 400 eV": 20.81, "Ar_GW and I_sv_GW at 900 eV": 20.96}, "error_in_%": {"Ar and I at 400 eV": -0.6, "Ar_GW and I_sv_GW at 900 eV": 0.1}}, {"distance_Å": 1.8, "all_electrons_eV": 11.03, "VASP_eV": {"Ar and I at 400 eV": 10.97, "Ar_GW and I_sv_GW at 900 eV": 10.98}, "error_in_%": {"Ar and I at 400 eV": -0.6, "Ar_GW and I_sv_GW at 900 eV": -0.4}}, {"distance_Å": 2.0, "all_electrons_eV": 5.866, "VASP_eV": {"Ar and I at 400 eV": 5.818, "Ar_GW and I_sv_GW at 900 eV": 5.832}, "error_in_%": {"Ar and I at 400 eV": -0.8, "Ar_GW and I_sv_GW at 900 eV": -0.6}}, {"distance_Å": 2.2, "all_electrons_eV": 3.156, "VASP_eV": {"Ar and I at 400 eV": 3.133, "Ar_GW and I_sv_GW at 900 eV": 3.138}, "error_in_%": {"Ar and I at 400 eV": -0.7, "Ar_GW and I_sv_GW at 900 eV": -0.6}}]}, "run_times": ["a free atom's levels in PySCF, in r²SCAN and then Hartree–Fock, to choose its frozen core, 2 runs (1 atoms): 3 to 10 s each on 16 vCPUs (AMD EPYC).", "all-electron runs of a free atom in PySCF: a search of its configurations in r²SCAN, and then LDA, PBE0, ωB97M-V, Hartree–Fock, MP2 and CCSD(T), 2 runs (1 atoms): 6 to 57 s each on 16 vCPUs (AMD EPYC, Intel Xeon).", "all-electron runs of the pair at each distance in PySCF: a search of its configurations in r²SCAN, and then LDA, PBE0, ωB97M-V, Hartree–Fock, MP2 and CCSD(T) (2 atoms): 1,930 s on 32 vCPUs (Intel Xeon).", "a search of the pair's configurations, in all-electron Hartree–Fock in PySCF (2 atoms): 287 s on 16 vCPUs (AMD EPYC).", "a wider search of the pair's configurations, in all-electron r²SCAN in PySCF (2 atoms): 579 s on 32 vCPUs (AMD EPYC).", "all-electron r²SCAN single points without spin in PySCF, of the pair and its atoms (2 atoms): 67 s on 16 vCPUs (AMD EPYC)."]}